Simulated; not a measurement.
{"formula": "C2H8NNaO6P2", "space_group": "P-1", "property": "point defect", "of": {"defect": "Cl on O's site", "site": ["O", "2i", 0.2413, 0.4721, 0.6332]}, "method": {"name": "r²SCAN+rVV10 supercell at one k-point, searched from several starting structures in PBEsol, corrected for its size, and set against HSE06's band edges", "program": "VASP 6.6.1, with our DFT code for the band edges and the permittivity, and pydefect 0.10.1 for the correction"}, "notes": ["The remaining notes are on the crystal's structure and ground state.", "The gap in r²SCAN+rVV10 is typically 20 to 30% too narrow, by our tests."], "caution": "Some of these results are doubtful; see the notes after them.", "structure": {"cell": {"a": 5.502, "b": 7.965, "c": 8.99, "alpha": 98.56, "beta": 101.96, "gamma": 101.45}, "sites": [["Na", "2i", 0.0506, 0.3711, 0.3499], ["C", "2i", 0.2536, 0.1966, 0.7687], ["C", "2i", 0.3002, 0.2928, 0.9362], ["P", "2i", 0.3483, 0.9878, 0.7675], ["P", "2i", 0.4044, 0.3437, 0.6532], ["O", "2i", 0.1703, 0.8855, 0.8591], ["O", "2i", 0.2413, 0.4721, 0.6332], ["O", "2i", 0.2728, 0.8823, 0.6045], ["O", "2i", 0.3138, 0.5941, 0.2754], ["O", "2i", 0.3485, 0.2223, 0.4852], ["O", "2i", 0.3742, 0.9749, 0.1481], ["N", "2i", 0.028, 0.844, 0.3009], ["H", "2i", 0.0824, 0.8962, 0.4183], ["H", "2i", 0.0983, 0.7314, 0.289], ["H", "2i", 0.1316, 0.9254, 0.2441], ["H", "2i", 0.23, 0.4118, 0.9389], ["H", "2i", 0.2014, 0.2111, 1.0031], ["H", "2i", 0.2473, 0.9162, 0.9757], ["H", "2i", 0.4998, 0.188, 0.4549], ["H", "2i", 0.5033, 0.328, 0.9927]], "relaxed_in": "r²SCAN+rVV10", "starting_structure": "a measured one from the Crystallography Open Database"}, "values": {"host_band_gap_eV": 7.23, "stable_charges": [1, -1], "transition_levels": [{"charges": "+1/-1", "above_valence_band_eV": 4.42, "below_conduction_band_eV": 2.81}], "formation_energy_with_fermi_level_at_valence_band_top_eV": {"+1": -1.77, "0": 2.96, "-1": 7.06}, "formation_energy_with_fermi_level_in_mid_gap_eV": 1.84, "growth_for_these_energies": {"chemical_potentials_from_elements_at_0_K_eV": {"Cl": -1.71, "O": -3.11}, "in_equilibrium_with": ["the phases into which the crystal would decompose, in its place", "elemental C", "solid CH₄ from the Materials Project", "solid NaPO₃ from the Materials Project", "solid (NH₄)₄P₄O₁₂ from the Materials Project", "solid NH₄Cl from the Materials Project", "solid C₄H₁₂PCl (structure by analogy)", "solid Na₂HP₃O₉ from the Materials Project"]}, "capture_of_a_carrier": {"charge_before": -1, "captures": "hole", "zero_phonon_line_eV": 4.1, "relaxation_energy_eV": 1.75, "mean_phonon_energy_meV": 87, "huang_rhys_factor": null, "classical_barrier_to_nonradiative_capture_eV": 0.79, "emission_peak_if_radiative_eV": 2.35, "emission_width_at_300_K_eV": 0.95}}, "ground_state": {"method": "r²SCAN+rVV10", "program": "our DFT code", "energy_above_hull_meV_per_atom": 82, "magnetic_order": "none"}, "notes_on_the_results": {"notes": ["Charges from +3 to −1 were calculated, in a supercell of 120 atoms whose images lie 10.5 Å apart. There, at one mean-value k-point, away from Γ, VASP relaxed 18 defect structures with PBEsol, and then, with r²SCAN+rVV10, the best at each charge that the defect held. A relaxation stops, often at its first step in the second functional, once it is predicted to gain under 4 meV more in the first or 8 meV in the second, and that gain is counted. One that runs out of steps may have up to 50 meV left. The size correction (after Kumagai and Oba) uses a static permittivity of 3.8 to 5.0 by axis. Of three sites it is on the one that is lowest at a charge of +1, by 0.52 and 0.99 eV in PBEsol. Its other charges were started only there, and on another site its levels may differ. Of the six sites that O has, only three were calculated.", "Aligned by the mean electrostatic potential, HSE06's valence-band top lies 0.71 eV below r²SCAN+rVV10's, and its conduction-band bottom 0.42 eV above r²SCAN+rVV10's, whose gap is 6.10 eV with the supercell's settings. Unless it is said below, a deep level stays put while those edges move, so its depth changes by that edge's shift.", "The level (+1/−1) takes more than one electron at once (negative U), and there the charge 0 lies 0.32 eV higher.", "At a charge of +1, it has 1 P at 2.06 Å, where O had 1 P at 1.50 Å, and lies 0.4 Å off the site, and one Na atom has moved 0.7 Å away from the defect's site. At a charge of −1, it has 3 H at 2.24 to 2.64 Å and 1 Na at 2.58 Å, where O had 1 P at 1.50 Å and 1 Na at 2.24 Å (of which 1 P is now 2.90 Å away), and lies 1.1 Å off the site, and one O atom has moved 1.4 Å away from the defect's site.", "By these energies the crystal can't form from H₂, N₂ and O₂ at 1000 K and 1 bar (−0.71 eV for H, −1.03 eV for N and −1.10 eV for O), so, of the growths that its competing phases allow, the one that needs the least of those gases is taken, whether or not it is the best. These energies put the crystal 82 meV per atom above its competing phases of other formulas, so it is taken as level with them, which narrows the chemical potentials' range or fixes them.", "At a charge of −1 the defect can capture a hole from the valence-band top, which frees 4.10 eV. The atoms then move, by 7.3 amu^½ Å in mass-weighted distance, and give 1.75 eV to phonons, so the emission peaks at 2.35 eV. Of that relaxation, 0.34 eV is the correction for the cell's size, mostly for the ions' polarisation beyond it. The motion and its forces are only those within the cell. By the forces that set off that motion, the phonons' mean energy is 87 meV, and so the Huang–Rhys factor is 20. That makes the band 0.92 eV wide at half its height in the cold, and 0.95 eV at 300 K. The two states' parabolas cross 0.79 eV up, which is the classical barrier to capture without light. Any error in HSE06's gap passes into these energies. This capture is at the level (0/−1), 4.10 eV above the valence-band top and 3.13 eV below the conduction-band bottom. That isn't among the levels above, since the state at a charge of 0 misses being stable by 0.32 eV where it comes nearest. In that state, with one unpaired electron and 81% of the atoms' spin on one P, one Cl and one O, it has 1 P at 2.43 Å, 1 Na at 2.55 Å, 4 H at 2.56 to 2.90 Å and 1 O at 2.96 Å, where O had 1 P at 1.50 Å, 1 Na at 2.24 Å and 2 H at 2.51 to 3.09 Å, and lies 1.0 Å off the site, and one Na atom has moved 0.7 Å away from the defect's site. Stiff modes rule the phonons' mean energy, and far softer ones the atoms' motion, so that Huang–Rhys factor can't be trusted. The hole is taken from its band's edge, though by this method it first traps itself in this crystal, by 1.06 eV, which would lower the zero-phonon line by as much. In our tests in GaN, this method's emission peaks were 0.15 to 0.9 eV too low.", "With the Fermi level less than 1.77 eV above the valence-band top, or less than 0.17 eV below the conduction-band bottom, its energy is below zero, so it would form until it had pushed the Fermi level back. No growth is in equilibrium with so unstable a crystal. Its own atoms' chemical potentials are on average 0.08 eV higher than those that are used, and one element's may be many times that, which would shift the formation energies, but not the levels.", "Only the nearest neighbours are listed, so longer bonds may be left out. HSE06 often makes so wide a gap too narrow, by a few tenths of an eV or, in the widest, by over 2 eV, so levels may lie further from one edge or both than is given, and one just inside the true gap may be missed. The edges' error also passes into the formation energies of charged states, and of those with a shallow or localised carrier."], "on_the_method": {"known_error": "Twenty donors' levels were 0.15 eV from measured ones on average, but the seven deeper than 0.1 eV were 0.4 off and the worst 1.4; formation energies were 0.5 eV off for Schottky and Frenkel pairs, nearly all in halides, and a like calculation of neutral oxygen vacancies was 0.8 eV off."}}, "run_times": {"this_property": ["Our DFT code, r²SCAN single point, 2 runs (40 atoms): 6 s (24 k-points) and 15 s (112 k-points) on 16 vCPUs (AMD EPYC).", "Our DFT code, r²SCAN single point with band energies, 2 runs (40 atoms, 24 k-points): 11 s (bands at 15 k-points) and 19 s (bands at 112 k-points) on 16 vCPUs (AMD EPYC).", "Our DFT code, HSE06 single point with band energies (40 atoms, 16 k-points, bands at 1 k-point): 1.8 min on 16 vCPUs (AMD EPYC).", "Our DFT code, r²SCAN single point with band energies (40 atoms, 72 k-points, bands at 4 k-points): 13 s on 16 vCPUs (AMD EPYC).", "Our DFT code, r²SCAN DFPT Γ-point phonons, permittivity and Born charges with their ground state (40 atoms, 24 k-points, further k-points of its own for the field's response): 93 s on 16 vCPUs (AMD EPYC).", "pydefect, finite-size charge corrections, 21 runs: 2 to 3 s each on 4 vCPUs (AMD EPYC), summing to 55 s.", "Its runs, timed or not, include those on the perfect crystal, and any on an element, but not those behind its hull of competing phases."]}}